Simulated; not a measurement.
{"formula": "CdAlAsSe", "space_group": "R3m", "property": "point defect", "of": {"defect": "F on Se's site"}, "method": {"name": "r²SCAN+rVV10 supercell at one k-point, searched from several starting structures in PBEsol, corrected for its size, and set against HSE06's band edges", "program": "VASP 6.6.1, with our DFT code for the band edges and the permittivity, and pydefect 0.10.1 for the correction", "known_error": "Twenty donors' levels were 0.15 eV from measured ones on average, but the seven deeper than 0.1 eV were 0.4 off and the worst 1.4; formation energies were 0.5 eV off for Schottky and Frenkel pairs, nearly all in halides, and a like calculation of neutral oxygen vacancies was 0.8 eV off."}, "notes": ["Charges from +1 to −3 were calculated, in a supercell of 48 atoms whose images lie 11.0 Å apart. There, at one mean-value k-point, away from Γ, VASP relaxed 17 defect structures with PBEsol, and then, with r²SCAN+rVV10, the best at each charge that the defect held. A relaxation stops, often at its first step in the second functional, once it is predicted to gain under 4 meV more in the first or 8 meV in the second, and that gain is counted. One that runs out of steps may have up to 50 meV left. The size correction (after Kumagai and Oba) uses a static permittivity of 10.0 to 10.5 by axis.", "F₂ is taken as no richer than at 1000 K and 1 bar, and all else is at 0 K.", "Only the nearest neighbours are listed, so longer bonds may be left out.", "The remaining notes are on the crystal's structure and ground state.", "The gap in r²SCAN+rVV10 is typically 20 to 30% too narrow, by our tests."], "caution": "Some of these results are doubtful; see the notes after them.", "structure": {"cell": {"a": 4.104, "c": 20.663}, "sites": [["Cd", "3a", 0, 0, 0], ["Al", "3a", 0, 0, 0.4935], ["As", "3a", 0, 0, 0.1254], ["Se", "3a", 0, 0, 0.6105]], "relaxed_in": "r²SCAN+rVV10", "starting_structure": "a calculated one, made by putting other elements into a structure from the Materials Project or the Crystallography Open Database and relaxing it with the learned potential PET-OMat"}, "values": {"host_band_gap_eV": 2.01, "stable_charges": [1, -1], "transition_levels": [{"charges": "+1/-1", "above_valence_band_eV": 1.18, "below_conduction_band_eV": 0.82}], "formation_energy_with_fermi_level_at_valence_band_top_eV": {"+1": 0.39, "0": 1.72, "-1": 2.75, "-2": 5.57}, "formation_energy_with_fermi_level_in_mid_gap_eV": 1.39, "growth_for_these_energies": {"favours_the_defect": "most", "chemical_potentials_from_elements_at_0_K_eV": {"F": -4.93, "Se": -1.45}, "in_equilibrium_with": ["the phases into which the crystal would decompose, in its place", "elemental Cd", "solid AlAs from the Materials Project", "solid AlF₃ from the Materials Project", "solid Cd₃As₂ from the Materials Project"]}, "capture_of_a_carrier": {"charge_before": -1, "captures": "hole", "zero_phonon_line_eV": 1.03, "relaxation_energy_eV": 0.35, "mean_phonon_energy_meV": 21, "huang_rhys_factor": 16.3, "classical_barrier_to_nonradiative_capture_eV": 0.34, "emission_peak_if_radiative_eV": 0.69, "emission_width_at_300_K_eV": 0.32}}, "ground_state": {"method": "r²SCAN+rVV10", "program": "our DFT code", "energy_above_hull_meV_per_atom": 11, "magnetic_order": "none"}, "notes_on_the_results": {"notes": ["Aligned by the mean electrostatic potential, HSE06's valence-band top lies 0.24 eV below r²SCAN+rVV10's, and its conduction-band bottom 0.14 eV above r²SCAN+rVV10's, whose gap is 1.62 eV with the supercell's settings. Unless it is said below, a deep level stays put while those edges move, so its depth changes by that edge's shift.", "The level (+1/−1) takes more than one electron at once (negative U), and there the charge 0 lies 0.15 eV higher.", "At a charge of +1, it has 1 Al at 1.73 Å, where Se had 1 Al at 2.42 Å and 3 Cd at 2.64 Å (of which 3 Cd are now 3.00 to 3.09 Å away), and lies 0.5 Å off the site. At a charge of −1, it has 1 Al at 1.71 Å and 3 Cd at 2.72 to 2.78 Å, where Se had 1 Al at 2.42 Å and 3 Cd at 2.64 Å, and lies 1.0 Å off the site.", "These energies put the crystal 11 meV per atom above its competing phases of other formulas, which is within the functional's error, so it is taken as level with them, which narrows the chemical potentials' range or fixes them.", "At a charge of −1 the defect can capture a hole from the valence-band top, which frees 1.03 eV. The atoms then move, by 5.4 amu^½ Å in mass-weighted distance, and give 0.35 eV to phonons, so the emission peaks at 0.69 eV. Of that relaxation, 0.06 eV is the correction for the cell's size, mostly for the ions' polarisation beyond it. The motion and its forces are only those within the cell. By the forces that set off that motion, the phonons' mean energy is 21 meV, and so the Huang–Rhys factor is 16. That makes the band 0.20 eV wide at half its height in the cold, and 0.32 eV at 300 K. The two states' parabolas cross 0.34 eV up, which is the classical barrier to capture without light. Any error in HSE06's gap passes into these energies. This capture is at the level (0/−1), 1.03 eV above the valence-band top and 0.97 eV below the conduction-band bottom. That isn't among the levels above, since the state at a charge of 0 misses being stable by 0.15 eV where it comes nearest. In that state, with one unpaired electron and 70% of the atoms' spin on three Cd, three As and one F, it has 1 Al at 1.74 Å and 3 Cd at 2.71 to 2.77 Å, where Se had 1 Al at 2.42 Å and 3 Cd at 2.64 Å, and lies 0.8 Å off the site. Stiff modes rule the phonons' mean energy, so the Huang–Rhys factor is a lower bound. In our tests in GaN, this method's emission peaks were 0.15 to 0.9 eV too low.", "These further numbers aren't settled. At a charge of 0 the search for a trapped electron found one that is bound by 0.78 eV, but only 14% of it lies on its leading atom. The distortion that traps the electron costs 0.77 eV, so that its light would peak at 0.46 eV.", "With the Fermi level at the valence-band top, the formation energy is 8.70 eV at a charge of −3. By these runs that charge is never stable, and in a larger cell the defect may not keep it."]}, "run_times": {"this_property": ["Our DFT code, r²SCAN single point, 2 runs (4 atoms): 6 s (108 k-points) and 7 s (400 k-points) on 4 vCPUs (Intel Xeon 6975P-C).", "Our DFT code, r²SCAN single point with band energies, 3 runs (4 atoms): from 4 s (108 k-points, bands at 3 k-points) to 10 s (108 k-points, bands at 68 k-points) on 4 vCPUs, summing to 21 s.", "Our DFT code, HSE06 single point (4 atoms, 108 k-points): 13 s on 16 vCPUs (AMD EPYC).", "Our DFT code, r²SCAN DFPT Γ-point phonons, permittivity and Born charges with their ground state (4 atoms, 196 k-points, 9×9×9 k-mesh for the density and further k-points of its own for the field's response): 78 s on 4 vCPUs (AMD EPYC).", "pydefect, finite-size charge corrections, 22 runs: 2 to 3 s each on 4 vCPUs, summing to 50 s.", "Its runs, timed or not, include those on the perfect crystal, and any on an element, but not those behind its hull of competing phases."]}}